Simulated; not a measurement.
{"formula": "TaPd3Au2", "space_group": "Cmmm", "property": "orbital make-up of the electronic states", "method": {"name": "r²SCAN, with Löwdin's projections of the states", "program": "our DFT code", "known_error": "In our tests on 61 crystals, our DFT code and VASP agreed within 0.05 eV on a centre and 1 point on a share nine times in ten, but another choice of orbitals often changes a share by 10 to 60% of itself, and typically moves a centre by 0.1 eV, or by 0.3 for an early metal's d and 0.7 for a metal's p."}, "notes": ["Our DFT code projects the states on free atoms' orbitals, made orthogonal by Löwdin's method, and our own script averages over energy, so counts and shares are approximate.", "A shell's centre is the mean energy of the middle 80% of its filled states, over all its element's atoms, and its marks are the means around their 10% and 90% points. Its count includes its share of the bonds, so a formally empty shell has one too.", "Energies are from the Fermi level, and states are counted down to −12 eV, or −17 for Ta 5d. A shell may have gaps between its marks, so its centre is a mean and needn't be a level. Weight in a distant band can pull a mark far out, and the centre too.", "Densities of states are of both spins, and are converged to about 5%, except beside narrow peaks and in dips. Those at the Fermi level are averaged over about 0.1 eV, so beside a steep edge they take in its tail.", "The rest of the states lies in shells that aren't named, such as most elements' outer s, or in no orbital, as between the atoms. Most metals' empty p shells aren't projected on, so their neighbours' counts and shares take in part of that weight.", "These states are calculated without spin–orbit coupling, which would split Au 5d and Ta 5d."], "values": {"filled_shells": {"Ta 5d": {"electrons_per_atom": 3.7, "centre_eV": -3.76, "lower_mark_eV": -6.5, "upper_mark_eV": -0.6}, "Pd 4d": {"electrons_per_atom": 9.3, "centre_eV": -3.58, "lower_mark_eV": -6.0, "upper_mark_eV": -1.8}, "Au 5d": {"electrons_per_atom": 9.6, "centre_eV": -5.12, "lower_mark_eV": -6.6, "upper_mark_eV": -2.6}}, "states_at_the_fermi_level_per_eV_per_atom": 0.34, "mean_states_per_eV_per_atom_in_ranges_from_the_fermi_level": {"−1.5 to 0 eV": 0.43, "−0.3 to 0 eV": 0.24, "0 to 0.3 eV": 0.59, "0 to 1.5 eV": 0.75}, "shares_at_the_fermi_level_percent": {"Ta 5d": 44, "Pd 4d": 24, "Au 5d": 5, "the rest": 27}, "states_at_the_fermi_level_per_eV_per_atom_of_its_element": {"Ta 5d": 0.88, "Pd 4d": 0.16, "Au 5d": 0.054}}, "structure": {"cell": {"a": 4.04, "b": 12.167, "c": 3.898}, "sites": [["Ta", "2a", 0, 0, 0], ["Pd", "2c", 0.5, 0, 0.5], ["Pd", "4j", 0, 0.1583, 0.5], ["Au", "4i", 0, 0.3379, 0]], "relaxed_in": "r²SCAN", "starting_structure": "a calculated one from the Alexandria database"}, "ground_state": {"method": "r²SCAN", "program": "our DFT code", "energy_above_hull_meV_per_atom": 36, "magnetic_order": "none"}, "notes_on_the_results": {"notes": ["Within 1.5 eV of the Fermi level the density of states, per eV and atom and averaged over about 0.1 eV, is highest (1.04) at +0.75 eV. It stays above half of that from +0.12 to +1.28 eV. Within 1.5 eV of the Fermi level it is lowest (0.21) at −0.30 eV."]}, "run_times": {"this_property": ["Our DFT code, r²SCAN single point with density of states (6 atoms, 9×9×9 k-mesh, 17×17×17 k-mesh for the density of states): 21 s on 16 vCPUs (AMD EPYC)."]}}